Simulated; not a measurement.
{"property": "capture of carriers at a defect's level", "host": "Hf₀.₅Zr₀.₅O₂ in hafnia's polar orthorhombic form, with Hf and Zr in alternate (001) planes", "formula": "HfZrO4", "space_group": "Pc", "defect": "Y on a site of Zr next to Y on a site of Zr", "symbol": "Y_Zr–Y_Zr", "level": "(-1/-2)", "series": ["Capture at the levels of Y_Zr–Y_Zr in Hf₀.₅Zr₀.₅O₂ in hafnia's polar orthorhombic form, with Hf and Zr in alternate (001) planes", "Capture at the (-1/-2) level of Y_Zr in Hf₀.₅Zr₀.₅O₂ in hafnia's polar orthorhombic form, with Hf and Zr in alternate (001) planes, alone and with a neighbouring defect"], "method": "Every value is calculated by DFT, and not measured, in our plane-wave PAW DFT code. Each is under its method's name: the screened hybrid HSE06; DD-r²SCAN, which is r²SCAN with a share of 1/ε∞ = 0.205 of unscreened exact exchange; the middle-range hybrid HISS; or plain r²SCAN, whose gap is too narrow. The cell has 144 sites, on r²SCAN's lattice, with one mean-value k-point and smooth cutoffs centred on 510 eV (HSE06 and HISS) and 540 eV (DD-r²SCAN and r²SCAN). Each charge's start came from a search of many sites, shapes and spins in r²SCAN and HSE06, on an earlier build. HSE06 relaxed those starts. To find two states that a downhill path joins, one charge's structure is then given the other charge and relaxed. Each method relaxed both states at those spins, and followed each along the line through the minima, with closed shells kept unpolarised. Lower electronic states were searched for at both minima's structures, and not at the other points. The points take a looser SCF tolerance than the default, which moved a test's energy by under 0.2 meV. Where the carrier leaves its orbital on the defect, the difference of the two curves is extended as a straight line. Levels have Kumagai and Oba's correction (Phys. Rev. B 89, 195205), and count from that method's own band edges. The ions beyond the cell are added, as a second vibration that a point charge displaces, to the relaxation energies, Huang–Rhys factors, light, barriers and cross-sections. Cross-sections follow Alkauskas, Yan and Van de Walle (Phys. Rev. B 90, 075202), on each method's anharmonic curves. All take HSE06's electron–phonon coupling with the bands within 26 meV of the edge, uncorrected for the cell's charge, and a point charge's Sommerfeld factor at HSE06's harmonic mean mass. That analysis is by our own code. There is no spin–orbit coupling, dispersion term, vibrational entropy or narrowing of the gap by vibrations.", "lab_check": {"result": "This kind missed most of the marks that were set before it was compared with measurements. Only its levels passed. The figures are HSE06's, mostly for Si, Ge and GaN, and no gate oxide or silicon nitride was checked.", "levels": "Passed in HSE06 and DD-r²SCAN, and missed in the other two. 55 of 57 were found, and missed by 0.13 eV on average (10% of the gap), and by up to 0.67. DD-r²SCAN's missed by 0.13, HISS's by 0.18 and r²SCAN's by 0.28. Differences within a host missed by 0.14 eV, which is 90% of their mean size, though those over 0.2 eV had the right sign in 93% of pairs. The only three in oxides (Ga₂O₃ and ZnO) were all about 0.4 eV too shallow (34 to 71% of their depth). HSE06's gaps of GaN and AlN are 8% too narrow, and the other hybrids' 5 to 16% too wide. Oxides' gaps may be further off.", "relaxation_energies": "Missed. 20 were too large by 0.17 eV on average (53% of the measured mean), as an offset and not a factor, and the other hybrids' were larger still. In GaN about 0.07 eV of that comes from how the measured ones are defined. Changes within a host were good to 28%, and those over 0.1 eV had the right sign in 96% of pairs. Ten phonon energies were 37% too low, largely as they leave out the ions beyond the cell.", "light": "Missed. All 16 energies were too low, by 0.45 eV on average (17%; DD-r²SCAN's missed by 12% and HISS's by 11%) and by up to 1.3 in ZnO, though changes over 0.2 eV within a host all had the right sign. Ten widths in GaN were within 11% on average, but their order was unreliable.", "cross_sections": "Missed badly. 30 of 44 got a value. The 16 that release under three times their relaxation energy were off by a median factor of 10, and by up to 10⁵. The other 14 were off by a median factor of about 6,000, and by up to 10¹⁰ or more, nearly all too low, as were all 7 at attractive centres.", "barriers": "Missed. The cross-sections' own had a value for only 11, which missed by 0.02 eV on average, or as much as their size. Of the 16 classical barriers on the curves, 8 were under 0.1 eV, and the rest were 0.12 to 2.3 eV. So a high barrier or a small cross-section here doesn't show that the real capture is slow."}, "known_error": "A random sample, of 69 levels of 25 defects, was repeated in HSE06 in a cell about twice as large, at one k-point. In gaps over 2 eV the levels moved by 0.3% of the gap on average, the relaxation energies by 1.5% of their mean and the barriers by 5% of theirs. In narrower gaps those were 1.3%, 7% and 27%, the last mostly in a few cases. Cross-sections typically moved under twofold, but at worst by over 10⁵ (in Ge). By the later, fuller set of those repeats, about one in nine distances between the minima, and one in seven Huang–Rhys factors, moved by 10% or more. Searching 26 crossings in all coordinates changed their barriers by about 20% of their mean, and lowered 5 by over 0.1 eV. In a small cell, VASP's HSE06 repeated 172 sums of the two relaxation energies to 0.3% of their mean in the wider gaps, and to 0.5% in the narrower. In one more it ended in another electronic state, and was 55% higher. A barrier that rests on an extended curve is rough. Searching 61 defects again, with three times the random moves, found a lower state at 7 of their 183 stable charges (4%).", "definitions": "Q is the mass-weighted distance along the straight line from the higher charge's minimum (x = 0) to the lower's (x = 1). A charge's relaxation energy is its energy at the other's structure above its own minimum. Its phonon energy is from the cell's curvature along Q about that minimum, and its Huang–Rhys factor counts the phonons in its relaxation. A barrier on the curves is the least classical energy at which the two states meet, with the carrier at its band's edge. Tunnelling or a crossing off the line can make a real activation energy far lower, and a repulsive centre's field adds to it. Marcus's is (released − λ)²/4λ, for the mean relaxation energy λ, where the two are within twofold. A capture is inverted if it releases more than the final charge's relaxation energy. Light's energies are vertical ones, between the level and that band's edge. They're given where they lie in the gap and both charges keep the carrier on the defect, and don't show that it glows. A width is at half height, for a Gaussian. It takes one vibration along the line for all those in the cell, and so is narrower than they would give wherever soft and stiff ones both take part. A cross-section is for direct capture by many phonons alone, into one final structure, and is the coefficient over √(3kT/m), with the density-of-states mass. It leaves out capture through excited or hydrogen-like states, other vibrations, Auger capture and light, so a real one can be far larger. The carrier is taken to be in its band, though many oxides trap holes by themselves. A host's atom between the sites, with an empty site beside it, has sometimes just swung aside by about 1 Å, with its bonds whole. A small v is a vacancy.", "notes_with_values_in_HSE06_unless_they_name_another_method": ["In this host HSE06 traps a hole with no defect, about 0.35 eV from its band's edge. So a defect binds one only by as much as its level is deeper than that.", "Some of these results are doubtful; see the notes after them."], "band_gap_eV": {"HSE06": 5.62, "DD-r²SCAN": 6.33, "HISS": 6.49, "r²SCAN": 4.47}, "level_above_valence_band_eV": {"HSE06": 0.78, "DD-r²SCAN": 1.16, "HISS": 1.27, "r²SCAN": 0.19}, "distance_between_the_minima_u½Å": {"HSE06": 2.93, "DD-r²SCAN": 3.08, "HISS": 3.24, "r²SCAN": 2.34}, "longest_move_of_an_atom_Å": {"HSE06": 0.17, "DD-r²SCAN": 0.15, "HISS": 0.16, "r²SCAN": 0.15}, "part_of_each_relaxation_energy_from_ions_beyond_the_cell_eV": 0.29, "states": [{"charge": -1, "net_spin_μB": 1, "structure_in_HSE06": "One Y lies on a 7-fold site of Zr, with 7 O at 2.16 to 2.35 Å. One Y lies on a 7-fold site of Zr, with 8 O at 2.15 to 3.05 Å. Those two atoms are 3.57 Å apart.", "relaxation_is_a_rough_one_from_an_extended_curve_in": "HSE06, DD-r²SCAN and r²SCAN", "relaxation_energy_eV": {"HSE06": 0.98, "DD-r²SCAN": 1.11, "HISS": 1.28, "r²SCAN": 0.59}, "phonon_energy_meV": {"HSE06": 28, "DD-r²SCAN": 28, "HISS": 29, "r²SCAN": 23}, "Huang_Rhys_factor": {"HSE06": 28.0, "DD-r²SCAN": 33.0, "HISS": 38.0, "r²SCAN": 17.0}}, {"charge": -2, "net_spin_μB": 0, "structure_in_HSE06": "One Y lies on a 7-fold site of Zr, with 7 O at 2.17 to 2.34 Å. One Y lies on a 7-fold site of Zr, with 7 O at 2.15 to 2.38 Å. Those two atoms are 3.57 Å apart.", "relaxation_energy_eV": {"HSE06": 1.31, "DD-r²SCAN": 1.34, "HISS": 1.43, "r²SCAN": 0.94}, "phonon_energy_meV": {"HSE06": 32, "DD-r²SCAN": 31, "HISS": 31, "r²SCAN": 32}, "Huang_Rhys_factor": {"HSE06": 36.0, "DD-r²SCAN": 37.0, "HISS": 40.0, "r²SCAN": 24.0}}], "electron_capture": {"reaction": "Y_Zr–Y_Zr(-1) + e⁻ → Y_Zr–Y_Zr(-2)", "centre": "repulsive", "energy_released_eV": {"HSE06": 4.84, "DD-r²SCAN": 5.17, "HISS": 5.22, "r²SCAN": 4.28}, "barrier_rests_on_an_extended_curve_in": "r²SCAN", "barrier_on_the_curves_eV": {"DD-r²SCAN": "over 2.5", "HISS": "over 2.5"}, "Marcus's_barrier_eV": {"HSE06": "over 2.5", "DD-r²SCAN": "over 2.5", "HISS": "over 2.5", "r²SCAN": "over 2.5"}, "emitted_light_eV": {"HSE06": 3.53, "DD-r²SCAN": 3.83, "HISS": 3.8, "r²SCAN": 3.34}, "its_width_at_0_K_eV": {"HSE06": 0.57, "DD-r²SCAN": 0.56, "HISS": 0.57, "r²SCAN": 0.54}, "doubts_on_the_cross_section": "In HSE06 the capture releases over three times its relaxation energy, where one vibration gives far too little, and other routes usually take over.", "direct_multiphonon_cross_section_at_300_K_cm²": {"HSE06": "under 1e-24", "DD-r²SCAN": "under 1e-24", "HISS": "under 1e-24", "r²SCAN": "under 1e-24"}, "in_HSE06": {"coupling_eV_per_u½Å": 0.0052, "coupling_taken_at": "Y_Zr–Y_Zr(-1)", "Sommerfeld_factor_at_300_K": 0.015}}, "hole_capture": {"reaction": "Y_Zr–Y_Zr(-2) + h⁺ → Y_Zr–Y_Zr(-1)", "centre": "attractive", "energy_released_eV": {"HSE06": 0.78, "DD-r²SCAN": 1.16, "HISS": 1.27, "r²SCAN": 0.19}, "barrier_rests_on_an_extended_curve_in": "HSE06, DD-r²SCAN and r²SCAN", "barrier_on_the_curves_eV": {"HSE06": 0.01, "DD-r²SCAN": 0.0, "HISS": 0.0, "r²SCAN": 0.07}, "Marcus's_barrier_eV": {"HSE06": 0.03, "DD-r²SCAN": 0.0, "HISS": 0.0, "r²SCAN": 0.11}, "absorbed_light_that_frees_the_carrier_eV": {"HSE06": 2.09, "DD-r²SCAN": 2.5, "HISS": 2.7, "r²SCAN": 1.12}, "doubts_on_the_cross_section": "A value over 1.7e-14 cm² passes what s-wave scattering allows at 300 K, so it only shows that the capture is very fast.", "direct_multiphonon_cross_section_at_300_K_cm²": {"HSE06": 6e-13, "DD-r²SCAN": 1e-12, "HISS": 1.1e-12, "r²SCAN": 5e-14}, "its_range_among_the_hybrids_in_decades": 0.3, "in_HSE06": {"coupling_eV_per_u½Å": 0.042, "coupling_taken_at": "Y_Zr–Y_Zr(-1)", "Sommerfeld_factor_at_300_K": 18.0, "coefficient_at_300_K_cm³_per_s": 4.4e-06, "cross_section_cm²": {"150 K": 1.3e-12, "450 K": 3.7e-13}, "its_activation_energy_near_300_K_eV": -0.03}}, "agreement_between_methods": {"the_level_lies": {"in the gap's lower half": "HSE06, DD-r²SCAN, HISS and r²SCAN"}, "the_lower_barrier_on_the_curves_is": {"the hole's": "HSE06, DD-r²SCAN, HISS and r²SCAN"}, "the_electron's_capture_is": {"inverted": "HSE06, DD-r²SCAN, HISS and r²SCAN"}, "the_hole's_capture_is": {"not inverted": "HSE06, HISS and r²SCAN", "inverted": "DD-r²SCAN"}, "range_of_λ_among_the_hybrids_as_percent_of_its_mean": 16}, "atoms_in_HSE06": {"orbital_that_takes_the_carrier": "By Löwdin's projections at x = 0.5 and one k-point, which can make like atoms differ, it has 52% on O12 (mostly p), 20% on O14 (mostly p) and 7% on O13 (mostly p), and 5% on the half of the atoms that is furthest from the defect.", "bonds_and_near_distances_that_change_most_Å_from_-1_to_-2": ["O12–O14 2.38 → 2.66", "O14–Hf3 2.255 → 2.119", "O12–Hf2 2.100 → 1.980", "O12–Y2 2.396 → 2.284", "Hf2–O17 2.128 → 2.223", "O12–Hf1 2.172 → 2.086", "Hf1–O15 2.058 → 2.128"], "columns": "atom | place at x = 0, in Å from the defect's middle | move to x = 1, in Å | moments at x = 0 and 1, in μB | Bader charges likewise", "nearest_atoms": ["Y1 | -1.32 -1.20 0.03 | -0.01 0.01 -0.01 | 0.00 0.00 | 2.27 2.27", "Y2 | 1.32 1.20 -0.03 | -0.01 0.02 0.07 | 0.01 0.00 | 2.27 2.27", "O1 | 2.18 3.00 -0.82 | 0.00 0.00 0.01 | 0.00 0.00 | -1.38 -1.39", "O2 | -0.47 -3.02 -0.77 | 0.00 0.00 0.01 | 0.00 0.00 | -1.38 -1.38", "O3 | 2.73 0.13 1.32 | 0.02 -0.01 0.01 | 0.00 0.00 | -1.40 -1.40", "O4 | 0.21 -0.19 -1.37 | 0.00 0.01 0.01 | 0.00 0.00 | -1.41 -1.42", "O5 | 0.08 -0.12 1.40 | -0.01 -0.04 0.00 | 0.01 0.00 | -1.40 -1.41", "O6 | -0.55 2.24 -0.81 | -0.02 0.00 0.02 | 0.01 0.00 | -1.36 -1.37", "O7 | -1.97 -2.21 1.98 | 0.00 -0.01 -0.01 | 0.00 0.00 | -1.39 -1.39", "O8 | -3.19 -2.23 -0.79 | 0.00 0.00 0.00 | 0.00 0.00 | -1.37 -1.37", "O9 | -2.50 0.26 -1.31 | 0.00 0.00 -0.01 | 0.00 0.00 | -1.41 -1.41", "O10 | 2.93 0.11 -1.32 | 0.01 0.00 0.01 | 0.00 0.00 | -1.39 -1.39", "O11 | -2.66 0.21 1.35 | 0.00 0.01 -0.02 | 0.00 0.00 | -1.39 -1.40", "O12 | 0.52 2.36 1.91 | 0.12 -0.10 0.05 | 0.64 0.00 | -0.96 -1.39", "O13 | 3.19 2.80 1.76 | 0.11 0.03 0.01 | 0.05 0.00 | -1.38 -1.39", "Hf1 | -1.09 1.08 2.62 | 0.06 0.09 -0.04 | 0.00 0.00 | 2.76 2.76", "Hf2 | 1.65 4.00 2.57 | -0.04 -0.12 -0.02 | 0.00 0.00 | 2.76 2.76", "O14 | -1.81 2.84 1.82 | -0.13 0.03 0.00 | 0.22 0.00 | -1.26 -1.39", "O15 | -2.43 0.15 3.87 | 0.02 0.03 -0.03 | 0.00 0.00 | -1.38 -1.39", "O16 | -4.53 2.20 1.84 | -0.05 0.00 -0.01 | 0.01 0.00 | -1.38 -1.38", "O17 | 2.85 5.25 3.81 | -0.01 -0.01 0.00 | 0.00 0.00 | -1.39 -1.39", "Hf3 | -3.66 3.89 2.55 | 0.00 -0.02 -0.02 | 0.01 0.00 | 2.77 2.77"]}, "curves_in_HSE06": {"columns": "x | Q in u½Å | the cell's energy in eV above its own minimum, of Y_Zr–Y_Zr(-1) | of Y_Zr–Y_Zr(-2). Brackets mark a point that the curve leaves out, as one charge's electrons are changing their state there or before it, and a dash one that wasn't obtained.", "points": ["-1.70 | -4.96 | 2.612 | 7.383", "-1.26 | -3.69 | 1.408 | 5.200", "-0.84 | -2.45 | 0.608 | 3.441", "-0.42 | -1.24 | 0.151 | 2.068", "0.00 | 0.00 | 0.000 | 1.026", "0.25 | 0.73 | 0.050 | 0.579", "0.50 | 1.46 | 0.192 | 0.258", "0.75 | 2.19 | 0.403 | 0.065", "1.00 | 2.93 | (0.607) | 0.000", "1.37 | 4.00 | (0.741) | 0.142", "1.76 | 5.14 | – | 0.603", "2.15 | 6.29 | – | 1.404", "2.56 | 7.48 | – | 2.605"]}, "host_crystal": {"primitive_cell_Å": ["0.0000 5.0511 0.0000", "-0.0077 0.0000 5.0781", "5.2654 0.0000 -0.0080"], "supercell_matrix": [[-2, 1, -1], [1, -2, -1], [-1, -2, 1]], "nearest_image_Å": 12.5, "means_over_directions_in_r²SCAN": {"optical_permittivity": 4.88, "static_permittivity": 23.6, "mean_longitudinal_optical_phonon_meV": 83}, "masses_of_one_band_and_valley_in_HSE06": {"electron": {"density_of_states": 1.8, "harmonic_mean": 1.8}, "hole": {"density_of_states": 2.5, "harmonic_mean": 1.7}}}, "notes_on_the_results": {"notes_with_values_in_HSE06_unless_they_name_another_method": ["Y_Zr–Y_Zr(-1) is never the lowest charge (a negative U), by at least 0.28 eV: 0 and -2 are equal at 1.05 eV from the valence band's edge.", "In the search for starts this pair at -2 lay above its separated parts at every Fermi level, so there it isn't bound, and would last only while they can't move."]}, "run_times": ["HSE06 relaxation and search for lower electronic states in our DFT code, 3 runs (144 atoms): 31 to 36 s each on one H100.", "HSE06 in our DFT code: both charges' relaxations, the points of both curves, and the searches for lower electronic states (144 atoms): 252 s on one H100.", "HSE06 relaxation of the perfect supercell, and band edges in the primitive cell, in our DFT code (144 atoms): 24 s on one H200.", "HSE06 electron–phonon couplings with the band edges in our DFT code (144 atoms): 154 s on one H100.", "DD-r²SCAN in our DFT code: both charges' relaxations, the points of both curves, and the searches for lower electronic states (144 atoms): 262 s on one H100.", "DD-r²SCAN relaxation of the perfect supercell, and band edges in the primitive cell, in our DFT code (144 atoms): 24 s on one H200.", "HISS in our DFT code: both charges' relaxations, the points of both curves, and the searches for lower electronic states (144 atoms): 312 s on one H100.", "HISS relaxation of the perfect supercell, and band edges in the primitive cell, in our DFT code (144 atoms): 34 s on one H200.", "r²SCAN in our DFT code: both charges' relaxations, the points of both curves, and the searches for lower electronic states (144 atoms): 1,651 s on 32 vCPUs (AMD EPYC 9755).", "r²SCAN relaxation of the perfect supercell, and band edges in the primitive cell, in our DFT code (144 atoms): 17 s on 32 vCPUs (AMD EPYC)."]}